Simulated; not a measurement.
{"formula": "KAgCo2Cl6", "space_group": "C2/c", "property": "altermagnetism and spin splitting", "method": {"name": "r²SCAN+U+rVV10 (U = 2.3 eV on Co)", "program": "dft", "known_error": "Its classing of a given order agreed with a second analysis for all 137 antiferromagnets in our tests, so it is as sure as the calculated order and structure."}, "notes": ["The remaining notes are on the crystal's structure and ground state.", "In our tests on five chlorides and bromides, the gap in r²SCAN with a U was up to 1.5 eV too narrow.", "r²SCAN+U+rVV10 can choose the wrong magnetic order, or give one to a crystal that really has none."], "caution": "Some of these results are doubtful; see the notes after them.", "values": {"is_altermagnet": false, "largest_spin_moment_within_a_sphere_μB": 2.56, "best_other_order_less_best_altermagnet_meV_per_magnetic_atom": -0.2}, "structure": {"cell": {"a": 13.126, "b": 11.291, "c": 6.993, "beta": 106.27}, "sites": [["K", "4e", 0, 0.1866, 0.25], ["Ag", "4e", 0, 0.603, 0.25], ["Co", "8f", 0.2138, 0.0933, 0.7552], ["Cl", "8f", 0.1089, 0.4109, 0.1384], ["Cl", "8f", 0.1341, 0.0389, 0.0009], ["Cl", "8f", 0.1541, 0.2749, 0.6523]], "relaxed_in": "r²SCAN+U+rVV10 (U = 2.3 eV on Co)", "starting_structure": "a calculated one from the Alexandria database"}, "ground_state": {"method": "r²SCAN+U+rVV10", "program": "dft", "energy_above_hull_meV_per_atom": 42, "magnetic_order": "antiferromagnetic"}, "notes_on_the_results": {"notes": ["In the calculated order, spins are opposed in all of the Co–Co pairs at 4.08 Å and in all at 4.83 Å. The real crystal's pattern can be another.", "It isn't an altermagnet, since an inversion takes one spin's atoms to the other's, which makes the two spins' bands the same at every k-point. Of the orders that were searched, the best altermagnet lies within 0.5 meV per Co of it, which is too close to rank. That compares the best order of each sort on the structure and k-points of the search's rougher runs, and so leaves out what each gains by relaxing."]}}